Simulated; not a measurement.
{"formula": "SrBi2O6", "space_group": "P-31m", "property": "Bader charges", "method": {"name": "r²SCAN, with Bader's analysis of the density", "program": "our DFT code", "known_error": "In our tests on over 100 crystals, our DFT code's and VASP's mean charges of an element differed by 0.01 e in the median, and by about 0.3 e at most, in perchlorates, where our DFT code's match a calculation with all the electrons."}, "notes": ["A Bader charge is not an oxidation state: in a salt it's usually smaller, and in an alloy it also counts how the atoms share the space.", "Our own script averages the atoms' charges, and gives any maximum of the density on a bond between two like atoms of a non-metal or metalloid to those atoms.", "The values leave out spin–orbit coupling.", "The remaining notes are on the crystal's structure and ground state.", "The gap in r²SCAN is typically 20 to 30% too narrow, by our tests."], "caution": "The crystal's structure or ground state is in some doubt; see the notes after the results.", "values": {"mean_charges_e": {"Sr": 1.71, "Bi": 2.59, "O": -1.15}, "mean_basin_volumes_Å3": {"Sr": 18.2, "Bi": 12.8, "O": 16.7}}, "structure": {"cell": {"a": 5.571, "c": 5.368}, "sites": [["Sr", "1a", 0, 0, 0], ["Bi", "2d", "1/3", "2/3", 0.5], ["O", "6k", 0.3707, 0, 0.283]], "relaxed_in": "r²SCAN", "starting_structure": "a measured one from the Crystallography Open Database"}, "ground_state": {"method": "r²SCAN", "program": "our DFT code", "energy_above_hull_meV_per_atom": 21, "magnetic_order": "none"}, "notes_on_the_results": {"notes": ["The remaining notes are on the crystal's structure and ground state.", "Learned potentials relaxed some other structures of this formula and put them higher, and DFT didn't calculate them, so one may still be lower."]}, "run_times": {"this_property": ["Our DFT code, r²SCAN single point with Bader charges (9 atoms, 7×7×7 k-mesh): 5 s on 4 vCPUs (AMD EPYC)."]}}